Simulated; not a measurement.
{"formula": "Rb3PuBr6", "space_group": "P2_1/c", "property": "magnetic ground state among collinear orders", "method": {"name": "r²SCAN+U (U = 1 eV on Pu)", "program": "dft", "known_error": "Our tests don't give its error for the magnetic order of a compound of Np or Pu, and it can choose the wrong order, or give one to a crystal that really has none."}, "notes": ["The moments are spins alone, and a site's is that within a sphere whose radius is about 0.4 of its atom's shortest bond.", "The values with spin–orbit coupling rest on a further run, with no atom moved and the spins started along c. All the others leave it out. A small change in an actinide's spin doesn't show that the coupling matters little.", "The moments on plutonium are the spins alone, without the orbital moment, which opposes the spin and is usually as large or larger. The real moments on plutonium, and their order, may be quite different, or they may vanish. With five 5f electrons plutonium's real moment is about 1 μB at most, and with six it is zero, so a larger spin here doesn't mean a larger real moment.", "This is the lowest state found from six collinear starts.", "With spin–orbit coupling a gap in r²SCAN+U is usually too narrow, so it needn't be nearer the real one than the gap without."], "caution": "Some of these results are doubtful; see the notes after them.", "values": {"magnetic_order": "ferromagnetic", "kind_of_order_is_decided_in_this_method": false, "net_moment_μB_per_formula_unit": 5.0, "magnetisation_T": 0.14, "site_moments_μB": {"Pu": 4.81}, "with_spin_orbit": {"sizes_of_spin_moments_μB": {"Pu": 4.64}, "net_spin_moment_μB_per_formula_unit": 4.85}, "without_it_on_the_same_k_points": {"sizes_of_spin_moments_μB": {"Pu": 4.81}, "net_spin_moment_μB_per_formula_unit": 5.0}}, "structure": {"cell": {"a": 8.056, "b": 8.74, "c": 13.819, "beta": 123.28}, "sites": [["Rb", "2a", 0, 0, 0], ["Rb", "4e", 0.2105, 0.0807, 0.743], ["Pu", "2d", 0.5, 0, 0.5], ["Br", "4e", 0.1532, 0.1747, 0.4454], ["Br", "4e", 0.2624, 0.7237, 0.4245], ["Br", "4e", 0.402, 0.0578, 0.2694]], "relaxed_in": "r²SCAN+U (U = 1 eV on Pu)", "starting_structure": "a calculated one from the Alexandria database"}, "ground_state": {"method": "r²SCAN+U", "program": "dft", "energy_above_hull_meV_per_atom": 14}, "notes_on_the_results": {"notes": ["The magnetic order is undecided, since the lowest states are too close to rank with confidence. One of them has opposed spins and no net moment, and the values are for another. The spins lie 8.1 Å or more apart and hardly couple, so they would be paramagnetic at all but the lowest temperatures.", "The electrons with a U may settle in several states, and this is the lowest that a search found in this cell."]}}